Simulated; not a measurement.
{"formula": "Sr3Au4Ge4", "space_group": "Immm", "property": "electric field gradients and quadrupole couplings", "method": {"name": "r²SCAN", "program": "our DFT code", "known_error": "These runs use's own PAW data, which differ from the ground state's."}, "notes": ["The gradients are for atoms at rest. Vzz is the tensor's principal value of largest size. A coupling is the size of eQVzz/h, for the isotope's tabulated quadrupole moment Q (Stone, IAEA, INDC(NDS)-0833, 2021). A site's number counts its element's sites in the structure's order.", "Spin–orbit coupling is left out, which can move the gradients at and beside Au. In our tests it moved some heavy elements' by next to nothing, and Bi's in Bi₂Se₃ by over half."], "caution": "Some of these results are doubtful; see the notes after them.", "values": {"sites": {"Sr1": {"Vzz_1e21_V_per_m2": 5.34, "asymmetry": 0.19, "isotope": "87Sr", "quadrupole_coupling_size_MHz": 39.4, "highest_NQR_line_MHz": 6.54}, "Sr2": {"Vzz_1e21_V_per_m2": 2.3, "asymmetry": 0.76, "isotope": "87Sr", "quadrupole_coupling_size_MHz": 17.0, "highest_NQR_line_MHz": 2.69}, "Au1": {"Vzz_1e21_V_per_m2": 31.7, "asymmetry": 0.85, "Vzz_axis": "along a", "isotope": "197Au", "quadrupole_coupling_size_MHz": 419, "highest_NQR_line_MHz": 233}, "Au2": {"Vzz_1e21_V_per_m2": -6.17, "asymmetry": 0.66, "Vzz_axis": "along c (towards a neighbouring Ge)", "isotope": "197Au", "quadrupole_coupling_size_MHz": 81.6, "highest_NQR_line_MHz": 43.7}, "Ge1": {"Vzz_1e21_V_per_m2": -8.83, "asymmetry": 0.03, "isotope": "73Ge", "quadrupole_coupling_size_MHz": 41.9, "highest_NQR_line_MHz": 6.97}, "Ge2": {"Vzz_1e21_V_per_m2": null}}}, "structure": {"cell": {"a": 4.495, "b": 4.497, "c": 25.921}, "sites": [["Sr", "2a", 0, 0, 0], ["Sr", "4j", 0.5, 0, 0.3509], ["Au", "4i", 0, 0, 0.4459], ["Au", "4j", 0.5, 0, 0.1958], ["Ge", "4i", 0, 0, 0.2498], ["Ge", "4j", 0.5, 0, 0.0972]], "relaxed_in": "r²SCAN", "starting_structure": "a calculated one from the Alexandria database"}, "ground_state": {"method": "r²SCAN", "program": "our DFT code", "energy_above_hull_meV_per_atom": 41, "magnetic_order": "none"}, "repeats": [{"of": "a calculation of field gradients", "report": ["Where the record gives no value, any figure that this repeat has for it isn't a value either.", "Electric field gradients at Au, by VASP in r²SCAN, for the crystal at rest. Vzz is the tensor's principal value of largest size, in 10²¹ V/m², and η its asymmetry. C_Q is the size of eQVzz/h, for ¹⁹⁷Au, which has spin 3/2 and Q = +547 mb. Every atom is held where it was in our DFT code's calculation of the field gradients.", "Au1: Vzz = +34.5 along a and η = 0.94, so ¹⁹⁷Au has C_Q = 457 MHz and its NQR line at 260 MHz.", "Au2: Vzz = −7.30 along c (towards a neighbouring Ge) and η = 0.62, so ¹⁹⁷Au has C_Q = 96.5 MHz and its NQR line at 51.3 MHz.", "Of these sites Au1 counts, since its gradient is the largest.", "Vzz at other sites: Sr1 +5.66, Sr2 +2.37, Ge1 −8.21, Ge2 −0.50. Vzz at Ge2 is unsure, since it changes much with the k-points.", "Spin–orbit coupling is left out, which can move the gradients at and beside Au.", "The number of sites follows from the structure, which the repeat holds, so it isn't checked.", "In our repeats of about 150 crystals, VASP's gradients of over 10²¹ V/m² at Os to Hg differed in size from those of our DFT code by a median 19%, and were the larger four times in five."]}], "notes_on_the_results": {"notes": ["In 10²¹ V/m², Vzz comes out as +0.21 (asymmetry 1.00) at Ge2. That isn't given as a value, since it changes much with the k-points.", "At Au2, a coarser mesh of k-points changes the gradient by 6%.", "By Löwdin's projections in our DFT code, Au1's d orbitals hold 9.63 electrons, and dxy + dx²−y² − (dxz + dyz)/2 − dz² is −0.06, with z along the axis of Vzz; Au2's d orbitals hold 9.53 electrons, and dxy + dx²−y² − (dxz + dyz)/2 − dz² is 0.00, with z along the axis of Vzz. These counts move charge from anions to cations, so they compare only between sites with like neighbours, and to about 0.03 electron. A positive imbalance makes Vzz more positive, but uneven p orbitals, which aren't counted, often outweigh it.", "The gradient at Au1 and Au2 is less sure than the known error says. Those of linear gold(I) were 11 to 38% too small, and those of square-planar gold(III) up to 1.9 mm/s off, most of all where the measured one is near zero.", "At Sr1, Sr2 and Ge1, a coarser mesh of k-points may change the gradient by up to a quarter, or by 0.04 × 10²¹ V/m² where it is small.", "Where the asymmetry is near 1, Vzz's sign and axis say little.", "The remaining notes are on the crystal's structure and ground state.", "The crystal lies 41 meV per atom above another structure of this formula, one from OQMD in space group Immm too but with its atoms arranged differently."]}, "run_times": {"this_property": ["Our DFT code, r²SCAN single point with electric field gradients (11 atoms, 768 k-points): 52 s on 4 vCPUs (Intel Xeon).", "Our DFT code, r²SCAN single point with electric field gradients on a coarser k-mesh as a check (11 atoms, 324 k-points): 29 s on 4 vCPUs (Intel Xeon).", "Our DFT code, r²SCAN single point (11 atoms, 324 k-points): 1.7 min on 4 vCPUs (Intel Xeon).", "Together these used 12 vCPU-minutes."]}}